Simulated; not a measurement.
{"formula": "MoSe2", "space_group": "P6_3/mmc", "property": "a dopant's or impurity's charge states, levels and formation energy", "of": {"defect": "interstitial Mg"}, "series": ["Guests between the atoms in MoSe2 (P6_3/mmc)", "Mg between the atoms in different crystals"], "results": {"r²SCAN+rVV10": {"method": {"name": "r²SCAN+rVV10 supercell at one k-point, searched from several starting structures in PBEsol, corrected for its size, and set against HSE06's band edges, with the energies of the states that are stable or nearly so from a larger supercell of 114 atoms at four k-points", "program": "VASP 6.6.1 for the supercells and the alignment of the band edges, and our DFT code for the host's permittivities, gap in HSE06 and competing phases, with our own scripts for the search, the relaxations and the size correction", "known_error": "As it's run here, against 10 measured levels of interstitials (all in Si or Ge), this method was 0.08 eV off on average, or 7% of the gap (18% at worst), where guessing mid-gap is 27% off. Any that it didn't find in the gap (2) count as at its edge. That passed our mark. The tests of the method as it's run here weren't blind: the calculation, and our rules for which values count, were refined after results on those cases had been seen, though nothing was fitted to them. Formation energies were checked only for 8 interstitial 3d metals in Si, and were 0.43 eV (16%) from measured ones on average, and mostly too low.", "formation_energies": "They are VASP's, all lowered by 0.03 eV, which is our DFT code's difference from it on single points at a charge of +2, each with its own elements. That is because VASP's PAW files here are lighter."}, "values": {"host_band_gap_in_HSE06_eV": 1.39, "stable_charges": [2, 1, 0], "further_charges_may_be_stable": true, "transition_levels": [{"charges": "+2/+1", "above_valence_band_eV": 1.07, "below_conduction_band_eV": 0.32}, {"charges": "+1/0", "above_valence_band_eV": null, "below_conduction_band_eV": null}], "formation_energy_with_fermi_level_at_valence_band_top_eV": {"+2": 0.69, "+1": 1.76, "0": 3.06}, "formation_energy_with_fermi_level_in_mid_gap_eV": 2.09, "growth_for_these_energies": {"favours_the_defect": "most", "chemical_potentials_from_elements_at_0_K_eV": {"Mg": -1.81}, "in_equilibrium_with": ["elemental Mo", "solid MgSe from the Materials Project"]}, "unpaired_electrons": {"+2": 0, "+1": 1, "0": 0}}, "bader_charges": {"method": "Bader's partition of r²SCAN+rVV10's density in our DFT code, on VASP's structures and spins, in units of e. They are usually much smaller than formal charges.", "by_the_cell's_charge": {"+2": {"guest": 1.67, "nearest_neighbours": [{"element": "Se", "count": 6, "mean_charge": -0.74, "in_the_perfect_crystal": -0.53}]}, "+1": {"guest": 1.64, "nearest_neighbours": [{"element": "Se", "count": 6, "mean_charge": -0.75, "in_the_perfect_crystal": -0.53}]}, "0": {"guest": 1.6, "nearest_neighbours": [{"element": "Se", "count": 6, "mean_charge": -0.76, "in_the_perfect_crystal": -0.53}]}}}, "second_code": {"method": "Our DFT code repeated the stable states in r²SCAN+rVV10 as single points on VASP's structures and spins, with its own PAW files and its own energies of the elements. It then searched each for a lower electronic state, with the spin free and the atoms held. The structures, the band edges, any change in a larger supercell and any hydrogen-like estimate are taken from the first calculation, so those aren't checked.", "levels_above_valence_band": {"(+2/+1)": {"VASP_eV": 1.07, "dft_eV": 1.08, "difference_as_percent_of_the_gap": 0.9}}, "formation_energy_from_the_elements_in_mid_gap": {"VASP_eV": 0.31, "dft_eV": 0.28, "difference_as_percent": -10.4}, "search_by_charge": {"+2": "It found no state more than 0.05 eV lower.", "+1": "It found no state more than 0.05 eV lower.", "0": "It found no state more than 0.05 eV lower."}}}, "HSE06": {"method": {"name": "HSE06 supercell at one k-point, with the atoms relaxed from where r²SCAN+rVV10 left them after a search in PBEsol, and corrected for its size, with r²SCAN+rVV10's changes of energy in a larger supercell of 114 atoms at four k-points", "program": "Our DFT code, after the semilocal runs in VASP 6.6.1, with our own scripts for the search, the relaxations and the size correction", "known_error": "As it's run here, against 9 measured levels of interstitials (all in Si or Ge), this method was 0.13 eV off on average, or 12% of the gap (28% at worst), where guessing mid-gap is 26% off. Any that it didn't find in the gap (2) count as at its edge. That missed our pass mark, since it lacked over a fifth of the levels. It gave no value for 1 more. The tests of the method as it's run here weren't blind: the calculation, and our rules for which values count, were refined after results on those cases had been seen, though nothing was fitted to them."}, "values": {"host_band_gap_eV": 1.41, "stable_charges": [2, 1, 0], "further_charges_may_be_stable": true, "transition_levels": [{"charges": "+2/+1", "above_valence_band_eV": 0.94, "below_conduction_band_eV": 0.47, "doubt": "One of its states may have a widely spread carrier, so it is less sure"}, {"charges": "+1/0", "above_valence_band_eV": 1.18, "below_conduction_band_eV": 0.23, "doubt": "One of its states may have a widely spread carrier, so it is less sure"}]}}, "DD-RSH-CAM": {"method": {"name": "DD-RSH-CAM supercell at one k-point, with the atoms relaxed from where r²SCAN+rVV10 left them after a search in PBEsol, and corrected for its size, with r²SCAN+rVV10's changes of energy in a larger supercell of 114 atoms at four k-points", "program": "Our DFT code, after the semilocal runs in VASP 6.6.1, with our own scripts for the search, the relaxations and the size correction", "known_error": "As it's run here, against 9 measured levels of interstitials (all in Si or Ge), this method was 0.23 eV off on average, or 20% of the gap (54% at worst), and mostly too high, where guessing mid-gap is 26% off. Any that it didn't find in the gap (2) count as at its edge. That missed our pass mark, since it lacked over a fifth of the levels. It gave no value for 1 more. The tests of the method as it's run here weren't blind: the calculation, and our rules for which values count, were refined after results on those cases had been seen, though nothing was fitted to them."}, "values": {"host_band_gap_eV": 1.38, "stable_charges": [2, 1, 0], "further_charges_may_be_stable": true, "transition_levels": [{"charges": "+2/+1", "above_valence_band_eV": 0.88, "below_conduction_band_eV": 0.51, "doubt": "One of its states may have a widely spread carrier, so it is less sure"}, {"charges": "+1/0", "above_valence_band_eV": 1.12, "below_conduction_band_eV": 0.26, "doubt": "One of its states may have a widely spread carrier, so it is less sure"}]}}}, "agreement": "The functionals r²SCAN+rVV10, HSE06 and DD-RSH-CAM agree that this defect can turn positive (a donor level), and that it is stable at a charge of +2, +1 and 0. A level counts here however deep it is, and needn't dope the crystal. Further charges may be stable in each. Of the levels that can be compared, (+2/+1) differs most: r²SCAN+rVV10, HSE06 and DD-RSH-CAM put it 77%, 67% and 64% of the way up their gaps, and differ by 13% of the gap. Levels that aren't settled in r²SCAN+rVV10 are left out of this comparison, and may differ more. These results aren't independent: the hybrids start from r²SCAN+rVV10's structures and spins, or from each other's, and try no other charge, and r²SCAN+rVV10 takes HSE06's band edges.", "formation_energy_from_the_elements_in_mid_gap": {"about": "The guest comes from its element at 0 K, and any atom that it replaces returns to its own, so no compound limits their chemical potentials. The Fermi level is in the middle of HSE06's gap, and each method has its own lowest charge there. The elements have r²SCAN's structures and magnetic orders in each method, but for weak moments and moves worth under 0.05 eV, and any change that r²SCAN found in a larger supercell is added in each. Unless it's noted otherwise, the r²SCAN and rev-vdW-DF2 values are VASP's, shifted by our DFT code's difference from it on single points in r²SCAN. The HSE06 value comes from the same code and supercells as its levels, with no dispersion forces. The rev-vdW-DF2 value comes from single points in VASP on r²SCAN's structures and spins, at each charge within 0.5 eV of the lowest in r²SCAN. HSE06's and rev-vdW-DF2's formation energies haven't been checked against measurements.", "r²SCAN+rVV10": {"program": "VASP, shifted towards our DFT code", "charge": 2, "energy_eV": 0.28}, "HSE06": {"program": "our DFT code", "charge": 2, "energy_eV": 0.56, "by_charge_with_fermi_level_at_valence_band_top_eV": {"+2": -0.85, "+1": 0.09, "0": 1.27}}, "rev-vdW-DF2": {"program": "VASP, shifted towards our DFT code", "charge": 2, "energy_eV": 0.47}, "agreement": {"on_the_sign": "they agree", "spread_eV": 0.28, "spread_as_percent_of_the_mean_size": 64}}, "explaining_quantities": {"about": "These are for the first supercell, and the charges that came out stable, except those whose energy is only an estimate. Each functional relaxes from the last one's structure, and stops once it's predicted to gain under 8 meV more (16 in r²SCAN, after its first step), so distances may be a few hundredths of an Å off its own minimum, or still the last one's. One k-point can split bonds that should be equal, by as much as 6% for a soft centre in a narrow gap, and so a splitting of that size doesn't show a real distortion. A guest's move off its site may be false too. Orbitals are Kohn–Sham ones at the supercell's one k-point, which misses the band edges, and count from that functional's own valence-band top with no correction for the cell's charge, so they aren't transition levels. The nearest atoms needn't all be bonded.", "host_band_edges_on_r²SCAN+rVV10's_structure_with_the_mean_potentials_aligned": {"r²SCAN+rVV10": {"valence_band_top_eV": 0.0, "conduction_band_bottom_eV": 0.98}, "HSE06": {"valence_band_top_eV": -0.24, "conduction_band_bottom_eV": 1.15}}, "host_static_permittivity_in_r²SCAN_principal_values": [6.8, 16.4, 16.4], "r²SCAN+rVV10": {"moments_and_shares": "within VASP's atomic spheres", "by_charge": {"+2": {"nearest_atoms_Å": {"Se": [2.59, 2.59, 2.59, 2.59, 2.59, 2.6]}, "largest_move_of_a_host_atom_Å": 0.11, "the_cell's_moment_μB": 0, "highest_filled_orbital": {"eV": -0.22, "percent_on_the_guest": 0}, "lowest_empty_orbital": {"eV": 1.02, "percent_on_the_guest": 4}}, "+1": {"nearest_atoms_Å": {"Se": [2.58, 2.58, 2.59, 2.59, 2.59, 2.6]}, "largest_move_of_a_host_atom_Å": 0.11, "the_cell's_moment_μB": 1, "moment_on_the_guest_μB": 0.04, "highest_filled_orbital": {"eV": 0.94, "percent_on_the_guest": 4}, "lowest_empty_orbital": {"eV": 1.07, "percent_on_the_guest": 4}}, "0": {"nearest_atoms_Å": {"Se": [2.58, 2.58, 2.59, 2.59, 2.6, 2.6]}, "largest_move_of_a_host_atom_Å": 0.11, "the_cell's_moment_μB": 0, "highest_filled_orbital": {"eV": 0.99, "percent_on_the_guest": 4}, "lowest_empty_orbital": {"eV": 1.19, "percent_on_the_guest": 0}}}}, "HSE06": {"moments_and_shares": "Hirshfeld's and Voronoi's, in our DFT code", "by_charge": {"+2": {"nearest_atoms_Å": {"Se": [2.59, 2.6, 2.6, 2.6, 2.6, 2.6]}, "largest_move_of_a_host_atom_Å": 0.1, "the_cell's_moment_μB": 0, "highest_filled_orbital": {"eV": -0.24, "percent_on_the_guest": 0}, "lowest_empty_orbital": {"eV": 1.44, "percent_on_the_guest": 9}}, "+1": {"no_atom_moved_in_this_functional": true, "nearest_atoms_Å": {"Se": [2.6, 2.6, 2.6, 2.6, 2.61, 2.61]}, "largest_move_of_a_host_atom_Å": 0.11, "the_cell's_moment_μB": 1, "moment_on_the_guest_μB": 0.07, "highest_filled_orbital": {"eV": 1.1, "percent_on_the_guest": 9}, "lowest_empty_orbital": {"eV": 1.49, "percent_on_the_guest": 8}}, "0": {"nearest_atoms_Å": {"Se": [2.59, 2.59, 2.6, 2.6, 2.61, 2.61]}, "largest_move_of_a_host_atom_Å": 0.11, "the_cell's_moment_μB": 0, "highest_filled_orbital": {"eV": 1.17, "percent_on_the_guest": 9}, "lowest_empty_orbital": {"eV": 1.64, "percent_on_the_guest": 1}}}}, "DD-RSH-CAM": {"moments_and_shares": "Hirshfeld's and Voronoi's, in our DFT code", "by_charge": {"+2": {"no_atom_moved_in_this_functional": true, "nearest_atoms_Å": {"Se": [2.6, 2.6, 2.6, 2.6, 2.61, 2.61]}, "largest_move_of_a_host_atom_Å": 0.11, "the_cell's_moment_μB": 0, "highest_filled_orbital": {"eV": -0.21, "percent_on_the_guest": 0}, "lowest_empty_orbital": {"eV": 1.4, "percent_on_the_guest": 9}}, "+1": {"no_atom_moved_in_this_functional": true, "nearest_atoms_Å": {"Se": [2.6, 2.6, 2.6, 2.6, 2.61, 2.61]}, "largest_move_of_a_host_atom_Å": 0.11, "the_cell's_moment_μB": 1, "moment_on_the_guest_μB": 0.07, "highest_filled_orbital": {"eV": 1.01, "percent_on_the_guest": 10}, "lowest_empty_orbital": {"eV": 1.47, "percent_on_the_guest": 8}}, "0": {"no_atom_moved_in_this_functional": true, "nearest_atoms_Å": {"Se": [2.59, 2.59, 2.6, 2.6, 2.61, 2.61]}, "largest_move_of_a_host_atom_Å": 0.11, "the_cell's_moment_μB": 0, "highest_filled_orbital": {"eV": 1.08, "percent_on_the_guest": 9}, "lowest_empty_orbital": {"eV": 1.61, "percent_on_the_guest": 1}}}}}, "structure": {"host": {"relaxed_in": "r²SCAN+rVV10", "relaxed_by": "our DFT code", "cell": {"a": 3.305, "c": 13.093}, "sites": [["Mo", "2c", "1/3", "2/3", 0.25], ["Se", "4f", "1/3", "2/3", 0.6234]], "starting_structure": "a calculated one from the Materials Project"}, "defect_in_r²SCAN+rVV10": {"supercell_vectors_Å": [[9.916, 0.0, 0.0], [4.958, 8.588, 0.0], [0.0, 0.0, 13.093]], "the_16_nearest_atoms_from_the_guest_by_charge_Å": {"+2": [["Se", 0.01, -1.93, 1.72], ["Se", -1.67, 0.98, 1.72], ["Se", 0.0, 1.94, -1.72], ["Se", -1.68, -0.97, -1.72], ["Se", 1.68, -0.97, -1.72], ["Se", 1.68, 0.98, 1.72], ["Mo", -1.66, -0.96, 3.35], ["Mo", -1.66, 0.96, -3.36], ["Mo", 1.67, -0.96, 3.36], ["Mo", 0.01, -1.92, -3.36], ["Mo", 0.0, 1.93, 3.36], ["Mo", 1.67, 0.96, -3.36], ["Se", -3.3, -1.9, 1.68], ["Se", -3.31, 1.91, -1.68], ["Se", 3.31, 1.91, -1.68], ["Se", 3.31, -1.9, 1.68]], "+1": [["Se", 0.0, -1.93, 1.71], ["Se", 0.0, 1.93, -1.71], ["Se", -1.67, 0.98, 1.72], ["Se", 1.68, -0.97, -1.72], ["Se", -1.68, -0.97, -1.72], ["Se", 1.69, 0.98, 1.72], ["Mo", 1.66, -0.96, 3.36], ["Mo", -1.66, 0.96, -3.36], ["Mo", -1.66, -0.96, 3.36], ["Mo", 0.0, -1.92, -3.36], ["Mo", 0.0, 1.92, 3.36], ["Mo", 1.67, 0.96, -3.36], ["Se", -3.31, -1.9, 1.69], ["Se", -3.31, 1.91, -1.68], ["Se", 3.31, -1.91, 1.68], ["Se", 3.31, 1.91, -1.69]], "0": [["Se", 0.0, -1.93, 1.71], ["Se", 0.01, 1.93, -1.71], ["Se", -1.67, 0.97, 1.72], ["Se", 1.68, -0.97, -1.72], ["Se", -1.68, -0.98, -1.72], ["Se", 1.69, 0.98, 1.72], ["Mo", 1.66, -0.95, 3.36], ["Mo", -1.66, 0.95, -3.36], ["Mo", 0.0, 1.92, 3.36], ["Mo", -1.66, -0.95, 3.36], ["Mo", 0.0, -1.92, -3.36], ["Mo", 1.67, 0.96, -3.37], ["Se", -3.3, 1.91, -1.69], ["Se", 3.31, -1.91, 1.69], ["Se", 0.0, -3.82, -1.69], ["Se", 0.0, 3.82, 1.69]]}}}, "notes": {"on all the methods": ["Charges from +2 to 0 were calculated, in a supercell of 54 atoms whose images lie 9.9 Å apart. There, at one mean-value k-point, away from Γ, VASP relaxed 37 defect structures with PBEsol, and then, with r²SCAN+rVV10, the best at each charge that the defect held. A relaxation stops, often at its first step in the second functional, once it is predicted to gain under 4 meV more in the first or 8 meV in the second (16 after its first step), and that gain is counted. One that runs out of steps may have up to 50 meV left. The size correction (after Kumagai and Oba) uses a static permittivity of 6.8 to 16.4 by axis. That correction takes the crystal as uniform, and served for the search's comparisons of sites, structures and spins in PBEsol and r²SCAN+rVV10, and for relaxation energies. For the formation energies and levels it was then replaced, in each functional and supercell, by a like correction for a Gaussian charge in a stack of dielectric slabs, one for each layer, with 0.6 Å of vacuum between them and the same overall permittivities. That includes a dipole across the nearest gap between layers, whose size was matched to the far atoms' potentials. None of the tests against measurements used the slabs. Of the structures in PBEsol, 28 began from random places, at charges of +2, +1 and 0. Where PBEsol left other forms near the best there, the lowest few were relaxed in r²SCAN+rVV10 too. That stage found no clearly lower state that is counted.", "Each layer's mean position in its plane was held, since in a supercell one defect can make whole layers slide, as it couldn't in a large crystal. No run was made at a negative charge, since the search stops where PBEsol shows no level of the defect's own for more electrons, so such a state isn't ruled out.", "Only its likeliest places and some random ones were calculated, so a lower one may have been missed.", "A guest that takes a host atom's site, and leaves that atom between the others, can count as this defect too, but the search often misses such forms. The values aren't compared with those of the two as separate defects, which may cost less.", "Only the nearest neighbours are listed, so longer bonds may be left out.", "Every value leaves out spin–orbit coupling, which in r²SCAN+rVV10 hardly changes the host's gap.", "The host was relaxed with its symmetry kept. On a coarser k-mesh that both codes took, VASP's gap with the supercell's PAW files differs from our DFT code's in HSE06 by −0.001 eV (−0.1%), and in DD-RSH-CAM by +0.014 eV (+1.0%).", "DD-RSH-CAM's share of exact exchange comes from the electronic permittivity in r²SCAN, and wasn't made self-consistent. Fitted to the screening in the random-phase approximation on r²SCAN's bands, its inverse range is 1.35 Å⁻¹.", "The search can still miss a lower structure. In 91 settled defects of a random sample, twelve further random starting structures at each charge that they held lowered the least energy at some Fermi level by over 0.1 eV in 11, in r²SCAN's first supercell. The median of those falls was 0.4 eV (17% of the gap), and the largest 1.9 eV. Counting unstable charges too, 27 of 424 states fell by over 0.1 eV. This record's values include no such further random structures.", "To scale any error here, 0.1 eV is 7.2% of this crystal's gap in HSE06. The tests and other runs of ours that the methods' notes cite mostly used earlier builds of the programs."], "on r²SCAN+rVV10": ["Aligned by the mean electrostatic potential, HSE06's valence-band top lies 0.24 eV below r²SCAN+rVV10's, and its conduction-band bottom 0.18 eV above r²SCAN+rVV10's, whose gap is 0.98 eV with the supercell's settings. Unless it is said below, a deep level stays put while those edges move, so its depth changes by that edge's shift.", "With r²SCAN+rVV10, VASP also relaxed the states that are stable or nearly so in a larger supercell, of 114 atoms whose images lie 14.4 Å apart, and corrected them likewise. That changed their energies by +0.02 eV at +2, −0.03 eV at +1 and −0.08 eV at 0. In that cell they and the perfect crystal were last relaxed with four k-points in place of one, which by itself changed their energies by up to 0.01 eV, except that a state with a trapped or a widely spread carrier kept one, and takes that change from a state without it. The results include those changes, while the structures and the relaxation that follows a capture are the first cell's. Any other charge takes the change of the nearest one that was repeated. Counting from the valence-band top, the first cell alone gave (+2/+1) at 1.11 eV; (+1/0) at 1.36 eV. Not all of that is settled.", "At a charge of +1 and 0 the electron has a wide orbital made of the band's own states, so that electron's energy is counted from the conduction-band bottom, and moves with it from r²SCAN to HSE06. It isn't clear whether one of its orbitals shifts with a band edge from r²SCAN to HSE06, which leaves its donor level and its acceptor level unsettled.", "At a charge of +2, it has 6 Se at 2.59 Å. At a charge of +1, with one unpaired electron, it has 6 Se at 2.59 Å. At a charge of 0, it has 6 Se at 2.59 Å.", "From its element at 0 K, whatever else that would form, it costs 1.81 eV less.", "The following capture's numbers are only for information, and aren't settled, since a carrier has a wide orbital, which so small a cell confines. At a charge of +1 the defect can capture a hole from the valence-band top, which frees 1.07 eV. The atoms then move, by 0.7 amu^½ Å in mass-weighted distance, and give 0.02 eV to phonons, so the emission peaks at 1.05 eV. They relax too little within the cell for the phonons' energy to be told from noise, but by a classical estimate the band is 0.08 eV wide at half its height at 300 K. As it came, that energy is 24 meV, for a Huang–Rhys factor of 0.8, which is only for information. The two states' parabolas cross 13.9 eV up, which is the classical barrier to capture without light. Any error in HSE06's gap passes into these energies.", "These numbers aren't settled, and are only for information. Counted from the valence-band top, the runs put the level (+1/0) at 1.30 eV.", "The charge +1 is stable by only 0.12 eV, which is within this method's error, so it may not be stable at all.", "The chemical potentials rest on energies at 0 K in r²SCAN+rVV10, by our DFT code, of the elements, the host and any competing phases, each relaxed within its symmetry and searched for lower magnetic states in small cells. Those phases were picked from lists of known and predicted crystals by earlier calculations and learned potentials' estimates, so one may have been missed. Unmeasured cells that seem to be only the host with a little of the guest weren't counted."], "on HSE06": ["Our DFT code then relaxed the perfect cell and three of the defect's structures in HSE06, on the same lattice but without dispersion forces. The perfect cell's atoms moved by up to 0.02 Å, which gained 0.16 eV, and the defect's structures were given the same moves beforehand. The valence-band top and the gap of 1.41 eV are HSE06's by our DFT code for the crystal's own cell, whose atoms were relaxed likewise, but on a k-mesh and with its symmetry kept. That widened the gap by 0.02 eV.", "A carrier is widely spread in the hybrid. Such an electron's level is less sure.", "At each structure's end our DFT code searched for a lower electronic state, with the net spin free. The atoms were held in that search, so it can miss a state that is lower only once they have moved. For the states that count it found none more than 0.03 eV lower.", "With r²SCAN+rVV10, VASP also relaxed the states that are stable or nearly so in a larger supercell, of 114 atoms whose images lie 14.4 Å apart, and corrected them likewise. That changed their energies by +0.02 eV at +2, −0.03 eV at +1 and −0.08 eV at 0. In that cell they and the perfect crystal were last relaxed with four k-points in place of one, which by itself changed their energies by up to 0.01 eV, except that a state with a trapped or a widely spread carrier kept one, and takes that change from a state without it. HSE06 wasn't run in that cell, and its energies at those charges are given the same changes. Any other charge takes the change of the nearest one that was repeated.", "As the Fermi level rises through the gap, the defect's charge goes from +2 to +1, then 0. (+2/+1) lies 0.94 eV above the valence-band top and 0.47 eV below the conduction-band bottom. (+1/0) lies 1.18 eV above the valence-band top and 0.23 eV below the conduction-band bottom. No negative state was found to be stable in the gap.", "Counting from the valence-band top, the study from r²SCAN+rVV10's energies, in HSE06's gap of 1.39 eV on r²SCAN's structure, has (+2/+1) at 1.07 eV; (+1/0) at 1.30 eV. Not all of that study's levels are settled.", "At a charge of +2, it has 6 Se at 2.60 Å. At a charge of +1, with one unpaired electron, it has 6 Se at 2.60 Å. At a charge of 0, it has 6 Se at 2.60 Å.", "The defect's own relaxation in HSE06 gained 0.00 eV at +2, 0.00 eV at +1 and 0.00 eV at 0. At a charge of +1 and 0 a carrier has a wide orbital, which in so small a cell gains up to 0.12 eV too much by exchange with itself, so it may be bound that much less.", "The following capture's numbers are only for information, and aren't settled, since a carrier has a wide orbital, which so small a cell confines. At a charge of +1 the defect can capture a hole from the valence-band top, which frees 0.94 eV. The atoms then move, by 0.9 amu^½ Å in mass-weighted distance, and give 0.02 eV to phonons, so the emission peaks at 0.92 eV. They relax too little within the cell for the phonons' energy to be told from noise, but by a classical estimate the band is 0.08 eV wide at half its height at 300 K. As it came, that energy is 28 meV, for a Huang–Rhys factor of 0.8, which is only for information. The two states' parabolas cross 9.7 eV up, which is the classical barrier to capture without light. Any error in HSE06's gap passes into these energies."], "on DD-RSH-CAM": ["Our DFT code then relaxed the perfect cell and three of the defect's structures in DD-RSH-CAM, on the same lattice but without dispersion forces. The perfect cell's atoms moved by up to 0.02 Å, which gained 0.14 eV, and the defect's structures were given the same moves beforehand. The valence-band top and the gap of 1.38 eV are DD-RSH-CAM's by our DFT code for the crystal's own cell, whose atoms were relaxed likewise, but on a k-mesh and with its symmetry kept. That widened the gap by 0.02 eV. DD-RSH-CAM's share of exact exchange falls from 100% at short range to 8% at long range, which is the inverse of the crystal's electronic permittivity, and is half way between at 0.4 Å. Where a band edge is made of d levels whose shell isn't full, DD-RSH-CAM's gap can be far too wide: by 1 to 3 eV in the monoxides from MnO to NiO (Liu et al., 2020, J. Phys.: Condens. Matter 32, 015502). In our tests it is 0.7 eV too wide in TiO₂, whose shell is empty, and in LiCoO₂, whose cobalt has no moment, it is 6.5 eV where HSE06 gives 4.2.", "A carrier is widely spread in the hybrid. Such an electron's level is less sure.", "At each structure's end our DFT code searched for a lower electronic state, with the net spin free. The atoms were held in that search, so it can miss a state that is lower only once they have moved. At a charge of 0 that search didn't finish.", "With r²SCAN+rVV10, VASP also relaxed the states that are stable or nearly so in a larger supercell, of 114 atoms whose images lie 14.4 Å apart, and corrected them likewise. That changed their energies by +0.02 eV at +2, −0.03 eV at +1 and −0.08 eV at 0. In that cell they and the perfect crystal were last relaxed with four k-points in place of one, which by itself changed their energies by up to 0.01 eV, except that a state with a trapped or a widely spread carrier kept one, and takes that change from a state without it. DD-RSH-CAM wasn't run in that cell, and its energies at those charges are given the same changes. Any other charge takes the change of the nearest one that was repeated.", "As the Fermi level rises through the gap, the defect's charge goes from +2 to +1, then 0. (+2/+1) lies 0.88 eV above the valence-band top and 0.51 eV below the conduction-band bottom. (+1/0) lies 1.12 eV above the valence-band top and 0.26 eV below the conduction-band bottom. No negative state was found to be stable in the gap.", "Counting from the valence-band top, the study from r²SCAN+rVV10's energies, in HSE06's gap of 1.4 eV, has (+2/+1) at 1.07 eV; (+1/0) at 1.30 eV. That puts (+2/+1) 0.33 eV and (+1/0) 0.09 eV below HSE06's conduction-band bottom. Not all of that study's levels are settled.", "At a charge of +2, it has 6 Se at 2.60 Å. At a charge of +1, with one unpaired electron, it has 6 Se at 2.60 Å. At a charge of 0, it has 6 Se at 2.60 Å.", "The defect's own relaxation in DD-RSH-CAM gained 0.00 eV at +2, 0.00 eV at +1 and 0.00 eV at 0. At a charge of +1 and 0 a carrier has a wide orbital, which in so small a cell gains up to 0.14 eV too much by exchange with itself, so it may be bound that much less.", "The following capture's numbers are only for information, and aren't settled, since a carrier has a wide orbital, which so small a cell confines. At a charge of +1 the defect can capture a hole from the valence-band top, which frees 0.88 eV. The atoms then move, by 0.7 amu^½ Å in mass-weighted distance, and give 0.02 eV to phonons, so the emission peaks at 0.86 eV. They relax too little within the cell for the phonons' energy to be told from noise, but by a classical estimate the band is 0.07 eV wide at half its height at 300 K. As it came, that energy is 28 meV, for a Huang–Rhys factor of 0.7, which is only for information. The two states' parabolas cross 9.5 eV up, which is the classical barrier to capture without light. Any error in DD-RSH-CAM's gap passes into these energies."]}, "run_times": ["HSE06 single point, with a search for lower states, in our DFT code, 2 runs (54 to 55 atoms): 196 to 709 s each on 8 vCPUs (Intel Xeon).", "HSE06 relaxation, with a search for lower states, in our DFT code, 4 runs (54 to 55 atoms): 450 to 1,820 s each on 8 vCPUs (AMD EPYC, Intel Xeon).", "HSE06 band edges of the host in our DFT code (6 atoms): 7 s on 16 vCPUs (AMD EPYC).", "HSE06 relaxation of the host's own cell in our DFT code (6 atoms): 10 s on 8 vCPUs (AMD EPYC).", "HSE06 band edges of the host in our DFT code (6 atoms): 25 s on 8 vCPUs (Intel Xeon).", "DD-RSH-CAM single point, with a search for lower states, in our DFT code, 2 runs (54 to 55 atoms): 185 to 1,775 s each on 8 vCPUs (Intel Xeon).", "DD-RSH-CAM relaxation, with a search for lower states, in our DFT code, 4 runs (54 to 55 atoms): 312 to 1,874 s each on 8 vCPUs (AMD EPYC, Intel Xeon).", "DD-RSH-CAM band edges of the host in our DFT code (6 atoms): 7 s on 16 vCPUs (AMD EPYC).", "DD-RSH-CAM relaxation of the host's own cell in our DFT code (6 atoms): 13 s on 8 vCPUs (AMD EPYC).", "DD-RSH-CAM band edges of the host in our DFT code (6 atoms): 30 s on 8 vCPUs (Intel Xeon).", "HSE06 single point of a reference in our DFT code (2 atoms): 17 s on 8 vCPUs (AMD EPYC).", "r²SCAN+rVV10 single point, with a search for lower states, in our DFT code, 4 runs (54 to 55 atoms): 118 to 396 s each on 8 vCPUs (AMD EPYC, Intel Xeon).", "r²SCAN+rVV10 single point of a reference in our DFT code (2 atoms): 5 s on 8 vCPUs (Intel Xeon)."]}